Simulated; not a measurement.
{"formula": "ScSiTe3", "space_group": "P-31m", "property": "point defect", "of": {"defect": "Br on Te's site"}, "method": {"name": "DD-RSH-CAM supercell at one k-point, with the atoms held where r²SCAN+rVV10 left them after a search in PBEsol, and corrected for its size", "program": "VASP 6.6.1, with our DFT code for the band gap and the permittivities, and pydefect 0.10.1 for the correction", "known_error": "Seventeen donors' levels were 0.19 eV from measured ones on average, but the six deeper than 0.1 eV were 0.4 off and the worst 1.7."}, "notes": ["Charges from +1 to −1 were calculated, in a supercell of 50 atoms whose images lie 10.0 Å apart. There, at one mean-value k-point, away from Γ, VASP relaxed eleven defect structures with PBEsol, and then, with r²SCAN+rVV10, the best at each charge that the defect held. A relaxation stops, often at its first step in the second functional, once it is predicted to gain under 4 meV more in the first or 8 meV in the second, and that gain is counted. One that runs out of steps may have up to 50 meV left. The size correction (after Kumagai and Oba) uses a static permittivity of 7.0 to 15.7 by axis.", "Only the nearest neighbours are listed, so longer bonds may be left out.", "The remaining notes are on the crystal's structure and ground state.", "Without spin–orbit coupling, a narrow gap in r²SCAN+rVV10 of a compound of Sb, Te, Hg or Tl can be too wide as well as too narrow.", "With spin–orbit coupling a gap in r²SCAN+rVV10 is usually too narrow, so it needn't be nearer the real one than the gap without."], "values": {"host_band_gap_eV": 1.39, "stable_charges": [1, -1], "transition_levels": [{"charges": "+1/-1", "above_valence_band_eV": 1.18, "below_conduction_band_eV": 0.21}]}, "structure": {"cell": {"a": 7.023, "c": 7.161}, "sites": [["Sc", "2c", "1/3", "2/3", 0], ["Si", "2e", 0, 0, 0.1596], ["Te", "6k", 0.3433, 0, 0.2591]], "relaxed_in": "r²SCAN+rVV10", "starting_structure": "a guess, made by putting other elements into another crystal's structure, and relaxing or resizing it with learned potentials"}, "ground_state": {"method": "r²SCAN+rVV10", "program": "our DFT code", "energy_above_hull_meV_per_atom": 0, "magnetic_order": "none"}, "notes_on_the_results": {"notes": ["VASP then ran DD-RSH-CAM on three of the defect's structures and on the perfect cell, with the atoms held. Those are the states that were stable in r²SCAN or might become so, and the hybrid hasn't tested any other charge. The valence-band top is the perfect cell's highest level, moved by r²SCAN's step from its k-point to the true top, and the gap of 1.4 eV is DD-RSH-CAM's by our DFT code. These values leave out spin–orbit coupling, which narrows the ground state's gap by 0.24 eV. DD-RSH-CAM's share of exact exchange falls from 100% at short range to 11% at long range, which is the inverse of the crystal's electronic permittivity, and is half way between at 0.4 Å.", "As the Fermi level rises through the gap, the defect's charge goes from +1 to −1. (+1/−1) lies 1.18 eV above the valence-band top and 0.21 eV below the conduction-band bottom. It takes more than one electron at once (negative U), and there the charge 0 lies 0.15 eV higher.", "Counting from the valence-band top, the study from r²SCAN+rVV10's energies, in HSE06's gap of 1.2 eV, has (+1/−1) at 1.02 eV. That puts (+1/−1) 0.22 eV below HSE06's conduction-band bottom.", "At a charge of +1, it has 1 Si at 2.47 Å and 2 Sc at 2.94 Å, where Te had 1 Si at 2.51 Å and 2 Sc at 2.96 Å, and lies 0.3 Å off the site. At a charge of −1, it has 2 Sc at 2.68 Å, where Te had 1 Si at 2.51 Å and 2 Sc at 2.96 Å (of which 1 Si is now 3.79 Å away), and lies 0.4 Å off the site, and one Si atom has moved 1.3 Å away from the defect's site.", "At a charge of −1 the extra electrons spread widely from each of the search's usual starting structures that settled in PBEsol, whose conduction band lies too low. So four distorted starting structures were relaxed again at a k-point where that band lies 0.07 eV higher. The lowest structure that kept those electrons localised was relaxed in r²SCAN+rVV10 at the usual k-point, and kept them there too."]}, "run_times": {"this_property": ["Our DFT code, r²SCAN DFPT permittivity and Born charges with their ground state (10 atoms, 81 k-points, further k-points of its own for the field's response): 32 s on 16 vCPUs (AMD EPYC).", "Our DFT code, RPA@r²SCAN dielectric matrix at one q-point with its ground state (10 atoms, 3 k-points, 1,276 empty bands, 150 eV screening cutoff): 29 s on 16 vCPUs (AMD EPYC).", "Our DFT code, DD-RSH-CAM single point (10 atoms, 4×4×4 k-mesh): 61 s on 16 vCPUs (AMD EPYC).", "Our DFT code, DD-RSH-CAM's screened stand-in single point with band energies (10 atoms, 4×4×4 k-mesh, bands at 4 k-points): 2.1 min on 16 vCPUs (AMD EPYC).", "Our DFT code, r²SCAN single point, 2 runs (10 atoms): 10 s (150 k-points) and 14 s (4×4×4 k-mesh) on 4 vCPUs.", "Our DFT code, r²SCAN single point with band energies (10 atoms, 81 k-points, bands at 66 k-points): 8 s on 16 vCPUs (AMD EPYC).", "Our DFT code, r²SCAN single point with band energies, 4 runs (10 atoms): from 11 s (4×4×4 k-mesh, bands at 4 k-points) to 22 s (81 k-points, bands at 35 k-points) on 4 vCPUs, summing to 62 s.", "Our DFT code, HSE06 single point with band energies (10 atoms, 4×4×4 k-mesh, bands at 4 k-points): 1.7 min on 16 vCPUs (AMD EPYC).", "Our DFT code, r²SCAN DFPT Γ-point phonons, permittivity and Born charges with their ground state (10 atoms, 81 k-points, further k-points of its own for the field's response): 59 s on 16 vCPUs (AMD EPYC).", "pydefect, finite-size charge corrections, 13 runs: 2 to 3 s each on 4 vCPUs (AMD EPYC), summing to 31 s.", "Its runs, timed or not, include those on the perfect crystal, and the semilocal search for the defect's structures."]}}